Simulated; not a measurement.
{"formula": "PaTcSiH2", "space_group": "Cmcm", "property": "optical response and colour of a metal", "method": {"name": "r²SCAN", "program": "dft", "known_error": "In our tests on 21 metals, its reflectance near 633 nm missed the measured one by 4 percentage points in the median, but by 19 to 28 in copper, TiN and AuAl₂, and in an earlier test by 38 in VN."}, "notes": ["The spectrum is that of independent particles, without local fields or spin–orbit coupling. The free electrons' damping isn't calculated, but taken as 0.1 eV. The transitions between bands are smeared by 0.1 eV, and their lifetimes, which would smooth peaks and dips, are left out.", "A reflectance is a flat surface's at normal incidence, and the colour is that of its mirror reflection in daylight. They and ε are means over polarisations. The film is free-standing and has that mean ε, and the sunlight is AM1.5G. The sphere is far smaller than the wavelength, and a value for a range is a mean over photon energy.", "Correlation, which makes the electrons of a narrow f band heavier, is left out, so the real plasma energies are probably lower. r²SCAN misplaces the f levels of Pa, so the transitions from or to them are unreliable.", "The lowest plasmon is taken as the first energy at which ε₁ rises through zero with an ε₂ under 2, or under 5 if that zero is sharp. The strongest peak of energy loss can lie far higher. Over 8 eV ε₁ often grazes zero, so the plasmon can be many eV wide, and another zero could have counted. Its energy hasn't been tested against measurement.", "The remaining notes are on the crystal's structure and ground state.", "Few compounds of Pa have been made, so a missing competing phase is likelier than usual.", "DFT can miss strong correlation in the 5f bands of protactinium, so the real states at the Fermi level may be quite different."], "values": {"unscreened_plasma_energy_of_free_electrons_eV": 2.25, "least_unscreened_plasma_energy_over_polarisations_eV": 1.86, "polarisation_of_plasmon_and_onset": "along a", "lowest_plasmon_eV": 18.53, "interband_onset_eV": null, "reflectance_percent": {"450 nm": 43, "550 nm": 54, "633 nm": 56, "650 nm": 55}, "permittivity_at_633_nm": {"ε1": -0.3, "ε2": 23}, "interband_ε2": {"0.5 eV": 35, "0.75 eV": 80, "1 eV": 63, "1.25 eV": 36, "1.5 eV": 23, "2 eV": 23, "3 eV": 12, "5 eV": 9.3}, "plasmonic_quality_−ε1/ε2_at_633_nm": 0.01, "colour_CIELAB": {"L*": 78, "a*": 1, "b*": 10, "C*": 10}, "sunlight_absorbed_by_an_opaque_piece_percent": 42, "daylight_through_a_10_nm_film_percent": 26, "width_of_hyperbolic_range_eV": 0.0, "absorption_of_a_small_sphere_in_water_um2_per_um3": {"400 to 700 nm": 16, "700 to 1350 nm": 4.8}, "mean_interband_ε2_from_800_to_2500_nm": 50}, "structure": {"cell": {"a": 4.023, "b": 10.129, "c": 5.809}, "sites": [["Pa", "4c", 0, 0.293, 0.25], ["Tc", "4a", 0, 0, 0], ["Si", "4c", 0, 0.5799, 0.25], ["H", "8f", 0, 0.1696, 0.5724]], "relaxed_in": "r²SCAN", "starting_structure": "a calculated one from the Alexandria database"}, "ground_state": {"method": "r²SCAN", "program": "dft", "energy_above_hull_meV_per_atom": 26, "magnetic_order": "none"}, "notes_on_the_results": {"notes": ["The free electrons' plasma energy is 2.25 eV (2.5 along a, 1.9 along b and 2.4 along c). The plasmon is given for light polarised along a, where the crystal conducts best. That polarisation's ε₁ first rises through zero at 0.40 eV, but with an ε₂ of 39 that is too damped to count as a plasmon. The lowest zero that is sharp, or has little loss, is the plasmon at 18.53 eV.", "Up to 8 eV, the mean ε₂ of the transitions between bands has a local peak of 80 at 0.8 eV. For light polarised along a, the ε₂ of the transitions between bands is already over 1 at 0.3 eV, the lowest energy that is looked at, so no onset is given. A clear window, in which it stays under 1 just above the plasmon, is looked for only where the plasmon lies under 5 eV.", "At 633 nm, by axis, ε is 1.4 + 18i along a, −0.94 + 31i along b and −1.4 + 21i along c. Depending on the polarisation, it reflects 51% along a, 61% along b and 55% along c, a contrast of 10 points.", "The absorption of a small sphere of it in water has no strong, clear peak between 0.5 and 5 eV, but rises to 49 μm² per μm³ by 5 eV. The sphere's plasmon needs ε₁ near −3.5 and a small ε₂.", "From 6.76 eV to 7.50 eV, ε₁ is negative for one polarisation and positive for another, and that is the widest of several such stretches. But to count as hyperbolic it has to be larger in size than ε₂ in both, and no such range is 0.05 eV wide. Within that stretch it comes nearest at 7.04 eV, where ε is −2.0 + 9.2i along a, 0.70 + 9.6i along b and 1.8 + 8.5i along c."]}, "run_times": {"this_property": ["r²SCAN single point with independent-particle optics (10 atoms, 540 k-points, 270-point k-mesh for the optics, 108 bands, k·p interpolation between the k-points): 2.2 min on 4 vCPUs (Intel Xeon)."]}}